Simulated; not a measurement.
{"formula": "NdP3O9·3H2O", "space_group": "P-6", "property": "band gap under pressure", "method": {"name": "r²SCAN, from cells of slightly less and more volume with the shape and atoms relaxed, at 0 K", "program": "our DFT code", "known_error": "In our tests of r²SCAN on nine mostly stiff crystals without moments, the gap's dE/d ln V was on average 1.0 eV from the measured one and its dE/dP 7 meV per GPa, though a soft crystal's error per GPa can be many times that; none of those tests used our PAW files with 4f in the core."}, "notes": ["With 4f held in the core, the band edges are those of the other electrons, and the real crystal may have a 4f level between them.", "The remaining notes are on the crystal's structure and ground state.", "Nd is calculated as trivalent, with its 4f electrons held in the core, so their moment and levels are left out. Its PAW file is pslibrary's, regenerated with an added f projector that was set by agreement with VASP.", "The gap in r²SCAN is usually too narrow, but the 4f levels that are left out, above all Pr's and Tb's, can really lie inside a wide gap, and make the real one narrower still."], "structure": {"cell": {"a": 6.657, "c": 6.105}, "sites": [["Nd", "1a", 0, 0, 0], ["H", "6l", 0.0402, 0.4909, 0.1249], ["P", "3k", 0.3848, 0.2772, 0.5], ["O", "3j", 0.0324, 0.3977, 0], ["O", "3k", 0.4764, 0.0964, 0.5], ["O", "6l", 0.2653, 0.2595, 0.2894]], "relaxed_in": "r²SCAN", "starting_structure": "a calculated one from the Materials Project"}, "values": {"gap_slope_with_pressure_meV_per_GPa": 107, "gap_slope_with_log_volume_eV": -4.1, "least_direct_gap_slope_with_log_volume_eV": -4.7, "hydrostatic_bulk_modulus_GPa": 38.2}, "ground_state": {"method": "r²SCAN", "program": "our DFT code", "energy_above_hull_meV_per_atom": 32, "band_gap_eV": 6.14, "magnetic_order_without_4f_moments": "none"}, "notes_on_the_results": {"notes": ["With 2% less and more volume (steps of 0.02 in ln V), and the shape and atoms relaxed, the pressure changes by +0.82 and −0.71 GPa, which is a bulk modulus of 38.2 GPa. Each 1% of volume changes a by 0.52% and c by −0.04%.", "The r²SCAN gap changes by +83 meV when squeezed and by −81 meV when stretched, so dE/d ln V is −4.10 eV and dE/dP is 107.3 meV per GPa.", "The least direct gap changes by +95 meV when squeezed and by −93 meV when stretched, so its dE/d ln V is −4.70 eV and its dE/dP is 122.8 meV per GPa."]}, "run_times": {"this_property": ["Our DFT code, r²SCAN relaxation in a fixed cell, 5 runs (22 atoms, 6×6×6 k-mesh): from 15 s (3 steps) to 34 s (7 steps) on 16 vCPUs (AMD EPYC), summing to 2.0 min.", "Our DFT code, r²SCAN single point with band energies, 3 runs (22 atoms, 4×4×4 k-mesh, bands at 47 k-points): 9 to 12 s each on 16 vCPUs (AMD EPYC), summing to 31 s.", "Together these used 40 vCPU-minutes."]}}